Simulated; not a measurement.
{"property": "capture of carriers at a defect's level", "host": "wurtzite GaN", "formula": "GaN", "space_group": "P6_3mc", "defect": "Ag on a site of Ga", "symbol": "Ag_Ga", "level": "(-1/-2)", "series": ["Capture at the levels of Ag_Ga in wurtzite GaN", "Capture at the (-1/-2) level of Ag_Ga in wurtzite GaN, alone and with a neighbouring defect", "Capture at the (-1/-2) level of defects on a site of Ga in wurtzite GaN", "Capture at the (-1/-2) level of Ag on a cation's site, in several hosts"], "method": "Every value is calculated by DFT, and not measured, in our plane-wave PAW DFT code. Each is under its method's name: the screened hybrid HSE06; DD-r²SCAN, which is r²SCAN with a share of 1/ε∞ = 0.184 of unscreened exact exchange; the middle-range hybrid HISS; or plain r²SCAN, whose gap is too narrow. The cell has 156 sites, on r²SCAN's lattice, with one mean-value k-point and smooth cutoffs centred on 480 eV (HSE06 and HISS) and 510 eV (DD-r²SCAN and r²SCAN). Each charge's start came from a search of many sites, shapes and spins in r²SCAN and HSE06. HSE06 relaxed those starts. To find two states that a downhill path joins, one charge's structure is then given the other charge and relaxed. Each method relaxed both states at those spins, and followed each along the line through the minima, with closed shells kept unpolarised. Lower electronic states were searched for at both minima's structures, and not at the other points. The points take a looser SCF tolerance than the default, which moved a test's energy by under 0.2 meV. Where the carrier leaves its orbital on the defect, the difference of the two curves is extended as a straight line. Levels have Kumagai and Oba's correction (Phys. Rev. B 89, 195205), and count from that method's own band edges. The ions beyond the cell are added, as a second vibration that a point charge displaces, to the relaxation energies, Huang–Rhys factors, light, barriers and cross-sections. Cross-sections follow Alkauskas, Yan and Van de Walle (Phys. Rev. B 90, 075202), on each method's anharmonic curves. All take HSE06's electron–phonon coupling with the bands within 26 meV of the edge, uncorrected for the cell's charge, and a point charge's Sommerfeld factor at HSE06's harmonic mean mass. That analysis is by our own code. There is no spin–orbit coupling, dispersion term, vibrational entropy or narrowing of the gap by vibrations.", "lab_check": {"result": "This kind missed most of the marks that were set before it was compared with measurements. Only its levels passed. The figures are HSE06's, mostly for Si, Ge and GaN, and no gate oxide or silicon nitride was checked.", "levels": "Passed in HSE06 and DD-r²SCAN, and missed in the other two. 55 of 57 were found, and missed by 0.13 eV on average (10% of the gap), and by up to 0.67. DD-r²SCAN's missed by 0.13, HISS's by 0.18 and r²SCAN's by 0.28. Differences within a host missed by 0.14 eV, which is 90% of their mean size, though those over 0.2 eV had the right sign in 93% of pairs. The only three in oxides (Ga₂O₃ and ZnO) were all about 0.4 eV too shallow (34 to 71% of their depth). HSE06's gaps of GaN and AlN are 8% too narrow, and the other hybrids' 5 to 16% too wide. Oxides' gaps may be further off.", "relaxation_energies": "Missed. 20 were too large by 0.17 eV on average (53% of the measured mean), as an offset and not a factor, and the other hybrids' were larger still. In GaN about 0.07 eV of that comes from how the measured ones are defined. Changes within a host were good to 28%, and those over 0.1 eV had the right sign in 96% of pairs. Ten phonon energies were 37% too low, largely as they leave out the ions beyond the cell.", "light": "Missed. All 16 energies were too low, by 0.45 eV on average (17%; DD-r²SCAN's missed by 12% and HISS's by 11%) and by up to 1.3 in ZnO, though changes over 0.2 eV within a host all had the right sign. Ten widths in GaN were within 11% on average, but their order was unreliable.", "cross_sections": "Missed badly. 30 of 44 got a value. The 16 that release under three times their relaxation energy were off by a median factor of 10, and by up to 10⁵. The other 14 were off by a median factor of about 6,000, and by up to 10¹⁰ or more, nearly all too low, as were all 7 at attractive centres.", "barriers": "Missed. The cross-sections' own had a value for only 11, which missed by 0.02 eV on average, or as much as their size. Of the 16 classical barriers on the curves, 8 were under 0.1 eV, and the rest were 0.12 to 2.3 eV. So a high barrier or a small cross-section here doesn't show that the real capture is slow."}, "known_error": "A random sample, of 69 levels of 25 defects, was repeated in HSE06 in a cell about twice as large, at one k-point. In gaps over 2 eV the levels moved by 0.3% of the gap on average, the relaxation energies by 1.5% of their mean and the barriers by 5% of theirs. In narrower gaps those were 1.3%, 7% and 27%, the last mostly in a few cases. Cross-sections typically moved under twofold, but at worst by over 10⁵ (in Ge). By the later, fuller set of those repeats, about one in nine distances between the minima, and one in seven Huang–Rhys factors, moved by 10% or more. Searching 26 crossings in all coordinates changed their barriers by about 20% of their mean, and lowered 5 by over 0.1 eV. In a small cell, VASP's HSE06 repeated 172 sums of the two relaxation energies to 0.3% of their mean in the wider gaps, and to 0.5% in the narrower. In one more it ended in another electronic state, and was 55% higher. A barrier that rests on an extended curve is rough. Searching 47 defects again, with three times the random moves, found a state that was over 0.1 eV lower at 5 of their 154 stable charges (3%), all in oxides.", "definitions": "Q is the mass-weighted distance along the straight line from the higher charge's minimum (x = 0) to the lower's (x = 1). A charge's relaxation energy is its energy at the other's structure above its own minimum. Its phonon energy is from the cell's curvature along Q about that minimum, and its Huang–Rhys factor counts the phonons in its relaxation. A barrier on the curves is the least classical energy at which the two states meet, with the carrier at its band's edge. Tunnelling or a crossing off the line can make a real activation energy far lower, and a repulsive centre's field adds to it. Marcus's is (released − λ)²/4λ, for the mean relaxation energy λ, where the two are within twofold. A capture is inverted if it releases more than the final charge's relaxation energy. Light's energies are vertical ones, between the level and that band's edge. They're given where they lie in the gap and both charges keep the carrier on the defect, and don't show that it glows. A width is at half height, for a Gaussian. It takes one vibration along the line for all those in the cell, and so is narrower than they would give wherever soft and stiff ones both take part. A cross-section is for direct capture by many phonons alone, into one final structure, and is the coefficient over √(3kT/m), with the density-of-states mass. It leaves out capture through excited or hydrogen-like states, other vibrations, Auger capture and light, so a real one can be far larger. The carrier is taken to be in its band, though many oxides trap holes by themselves. A host's atom between the sites, with an empty site beside it, has sometimes just swung aside by about 1 Å, with its bonds whole. A small v is a vacancy.", "notes_with_values_in_HSE06_unless_they_name_another_method": ["Some of these results are doubtful; see the notes after them."], "band_gap_eV": {"HSE06": 3.21, "DD-r²SCAN": 3.69, "HISS": 4.06, "r²SCAN": 2.36}, "level_above_valence_band_eV": {"HSE06": 1.86, "DD-r²SCAN": 2.09, "HISS": 2.12, "r²SCAN": 1.51}, "distance_between_the_minima_u½Å": {"HSE06": 1.18, "DD-r²SCAN": 1.13, "HISS": 1.14, "r²SCAN": 1.42}, "longest_move_of_an_atom_Å": {"HSE06": 0.11, "DD-r²SCAN": 0.1, "HISS": 0.1, "r²SCAN": 0.14}, "part_of_each_relaxation_energy_from_ions_beyond_the_cell_eV": 0.14, "states": [{"charge": -1, "net_spin_μB": 1, "structure_in_HSE06": "One Ag lies on a 4-fold site of Ga, with 4 N at 2.15 to 2.22 Å.", "relaxation_energy_eV": {"HSE06": 0.44, "DD-r²SCAN": 0.45, "HISS": 0.5, "r²SCAN": 0.39}, "phonon_energy_meV": {"HSE06": 44, "DD-r²SCAN": 45, "HISS": 48, "r²SCAN": 34}, "Huang_Rhys_factor": {"HSE06": 8.3, "DD-r²SCAN": 8.4, "HISS": 8.9, "r²SCAN": 8.9}}, {"charge": -2, "net_spin_μB": 0, "structure_in_HSE06": "One Ag lies on a 4-fold site of Ga, with 4 N at 2.23 to 2.26 Å.", "relaxation_energy_eV": {"HSE06": 0.47, "DD-r²SCAN": 0.47, "HISS": 0.52, "r²SCAN": 0.43}, "phonon_energy_meV": {"HSE06": 44, "DD-r²SCAN": 46, "HISS": 49, "r²SCAN": 34}, "Huang_Rhys_factor": {"HSE06": 9.0, "DD-r²SCAN": 8.7, "HISS": 9.2, "r²SCAN": 10.0}}], "electron_capture": {"reaction": "Ag_Ga(-1) + e⁻ → Ag_Ga(-2)", "centre": "repulsive", "energy_released_eV": {"HSE06": 1.36, "DD-r²SCAN": 1.6, "HISS": 1.93, "r²SCAN": 0.86}, "Marcus's_barrier_eV": {"HSE06": 0.45, "DD-r²SCAN": 0.7, "HISS": 1.0, "r²SCAN": 0.12}, "emitted_light_eV": {"HSE06": 0.88, "DD-r²SCAN": 1.13, "HISS": 1.41, "r²SCAN": 0.42}, "its_width_at_0_K_eV": {"HSE06": 0.4, "DD-r²SCAN": 0.4, "HISS": 0.42}, "absorbed_light_that_frees_the_carrier_eV": {"HSE06": 1.79, "DD-r²SCAN": 2.06, "HISS": 2.43, "r²SCAN": 1.25}, "doubts_on_the_cross_section": "The coupling along the line is very weak, as it is where symmetry forbids it, so other vibrations, or a band just past the edge, may carry the capture.", "direct_multiphonon_cross_section_at_300_K_cm²": {"HSE06": 1.4e-24, "DD-r²SCAN": "under 1e-24", "HISS": "under 1e-24", "r²SCAN": 1.8e-22}, "in_HSE06": {"coupling_eV_per_u½Å": 0.0004, "coupling_taken_at": "Ag_Ga(-1)", "Sommerfeld_factor_at_300_K": 0.034, "coefficient_at_300_K_cm³_per_s": 3.8e-17, "cross_section_cm²": {"150 K": "under 1e-24", "450 K": 7e-24}, "its_activation_energy_near_300_K_eV": 0.09}}, "hole_capture": {"reaction": "Ag_Ga(-2) + h⁺ → Ag_Ga(-1)", "centre": "attractive", "energy_released_eV": {"HSE06": 1.86, "DD-r²SCAN": 2.09, "HISS": 2.12, "r²SCAN": 1.51}, "barrier_rests_on_an_extended_curve_in": "HSE06, DD-r²SCAN, HISS and r²SCAN", "Marcus's_barrier_eV": {"HSE06": 1.08, "DD-r²SCAN": 1.42, "HISS": 1.29, "r²SCAN": 0.73}, "emitted_light_eV": {"HSE06": 1.42, "DD-r²SCAN": 1.64, "HISS": 1.63, "r²SCAN": 1.12}, "its_width_at_0_K_eV": {"DD-r²SCAN": 0.38, "HISS": 0.4}, "absorbed_light_that_frees_the_carrier_eV": {"HSE06": 2.33, "DD-r²SCAN": 2.56, "HISS": 2.64, "r²SCAN": 1.94}, "doubts_on_the_cross_section": "In HSE06 the capture releases over three times its relaxation energy, where one vibration gives far too little, and other routes usually take over. An attractive centre often captures much faster through its hydrogen-like states.", "direct_multiphonon_cross_section_at_300_K_cm²": {"HSE06": 4.1e-21, "DD-r²SCAN": 2.8e-23, "HISS": 6.3e-23, "r²SCAN": 6.4e-19}, "its_range_among_the_hybrids_in_decades": 2.2, "in_HSE06": {"coupling_eV_per_u½Å": 0.029, "coupling_taken_at": "Ag_Ga(-1)", "Sommerfeld_factor_at_300_K": 23.0, "coefficient_at_300_K_cm³_per_s": 4.1e-14, "cross_section_cm²": {"150 K": 1.7e-21, "450 K": 2e-20}, "its_activation_energy_near_300_K_eV": 0.07}}, "agreement_between_methods": {"the_level_lies": {"in the gap's upper half": "HSE06, DD-r²SCAN, HISS and r²SCAN"}, "the_lower_barrier_on_the_curves_is": {"the electron's": "HSE06, DD-r²SCAN, HISS and r²SCAN"}, "the_electron's_capture_is": {"inverted": "HSE06, DD-r²SCAN, HISS and r²SCAN"}, "the_hole's_capture_is": {"inverted": "HSE06, DD-r²SCAN, HISS and r²SCAN"}, "range_of_λ_among_the_hybrids_as_percent_of_its_mean": 11}, "atoms_in_HSE06": {"orbital_that_takes_the_carrier": "By Löwdin's projections at x = 0.5 and one k-point, which can make like atoms differ, it has 38% on N1 (mostly p), 27% on Ag1 (mostly d) and 9% on N2 (mostly p), and 3% on the half of the atoms that is furthest from the defect.", "bonds_and_near_distances_that_change_most_Å_from_-1_to_-2": ["N1–Ag1 2.152 → 2.259", "Ga3–N1 1.937 → 1.869", "N1–Ga1 1.916 → 1.863", "N2–Ag1 2.178 → 2.230", "N1–Ga2 1.914 → 1.863", "N3–Ag1 2.212 → 2.258"], "columns": "atom | place at x = 0, in Å from the defect's middle | move to x = 1, in Å | moments at x = 0 and 1, in μB | Bader charges likewise", "nearest_atoms": ["Ag1 | 0.00 0.00 0.00 | 0.00 0.01 0.03 | 0.32 0.00 | 0.60 0.39", "N1 | 0.00 2.03 -0.71 | 0.00 0.09 -0.06 | 0.35 0.00 | -1.43 -1.65", "N2 | 0.00 0.04 2.18 | 0.00 -0.04 0.09 | 0.11 0.00 | -1.59 -1.65", "N3 | -1.81 -1.02 -0.77 | -0.02 -0.03 0.00 | 0.03 0.00 | -1.64 -1.65", "N4 | 1.81 -1.02 -0.77 | 0.02 -0.02 0.00 | 0.02 0.00 | -1.64 -1.65", "Ga1 | 1.62 2.77 -0.01 | -0.03 0.00 -0.03 | 0.01 0.00 | 1.69 1.69", "Ga2 | -1.62 2.78 -0.01 | 0.04 -0.01 -0.03 | 0.01 0.00 | 1.69 1.69", "Ga3 | 0.00 1.84 -2.64 | 0.00 0.03 0.02 | 0.01 0.00 | 1.69 1.69"]}, "curves_in_HSE06": {"columns": "x | Q in u½Å | the cell's energy in eV above its own minimum, of Ag_Ga(-1) | of Ag_Ga(-2). Brackets mark a point that the curve leaves out, as one charge's electrons are changing their state there or before it, and a dash one that wasn't obtained.", "points": ["-2.75 | -3.24 | 2.610 | 4.771", "-2.04 | -2.41 | 1.409 | 3.127", "-1.36 | -1.60 | 0.608 | 1.861", "-0.67 | -0.79 | 0.145 | 0.926", "0.00 | 0.00 | 0.000 | 0.330", "0.25 | 0.29 | 0.020 | 0.185", "0.50 | 0.59 | 0.078 | 0.082", "0.75 | 0.88 | 0.174 | 0.020", "1.00 | 1.18 | (0.293) | 0.000", "1.65 | 1.95 | (0.673) | 0.138", "2.37 | 2.79 | (1.359) | 0.596", "3.10 | 3.65 | (2.358) | 1.395", "3.88 | 4.57 | – | 2.593"]}, "host_crystal": {"primitive_cell_Å": ["3.1839 0.0000 0.0000", "-1.5920 2.7574 0.0000", "0.0000 0.0000 5.1846"], "supercell_matrix": [[3, -1, 1], [-2, -3, 2], [1, -2, -2]], "nearest_image_Å": 12.6, "means_over_directions_in_r²SCAN": {"optical_permittivity": 5.43, "static_permittivity": 9.95, "mean_longitudinal_optical_phonon_meV": 91}, "masses_of_one_band_and_valley_in_HSE06": {"electron": {"density_of_states": 0.2, "harmonic_mean": 0.2}, "hole": {"density_of_states": 1.4, "harmonic_mean": 0.51}}}, "notes_on_the_results": {"notes_with_values_in_HSE06_unless_they_name_another_method": ["This Ag_Ga(-1) lies 0.03 eV above the lowest that was found at that charge. The level between the two charges' lowest states is at 1.88 eV from the valence band's edge.", "In HSE06 and r²SCAN the carrier changes its orbital on the defect between the minima. The curves keep to one orbital, so barriers beyond that change are less sure."]}, "run_times": ["HSE06 relaxation and search for lower electronic states in our DFT code, 3 runs (156 atoms): 23 to 57 s each on one H200.", "HSE06 in our DFT code: both charges' relaxations, the points of both curves, and the searches for lower electronic states (156 atoms): 247 s on one H200.", "HSE06 relaxation of the perfect supercell, and band edges in the primitive cell, in our DFT code (156 atoms): 19 s on one H200.", "HSE06 electron–phonon couplings with the band edges in our DFT code (156 atoms): 114 s on one H200.", "DD-r²SCAN in our DFT code: both charges' relaxations, the points of both curves, and the searches for lower electronic states (156 atoms): 212 s on one H200.", "DD-r²SCAN relaxation of the perfect supercell, and band edges in the primitive cell, in our DFT code (156 atoms): 17 s on one H200.", "HISS in our DFT code: both charges' relaxations, the points of both curves, and the searches for lower electronic states (156 atoms): 292 s on one H200.", "HISS relaxation of the perfect supercell, and band edges in the primitive cell, in our DFT code (156 atoms): 28 s on one H200.", "r²SCAN in our DFT code: both charges' relaxations, the points of both curves, and the searches for lower electronic states (156 atoms): 747 s on 32 vCPUs (AMD EPYC).", "r²SCAN relaxation of the perfect supercell, and band edges in the primitive cell, in our DFT code (156 atoms): 12 s on one H200."]}